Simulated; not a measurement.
{"formula": "Al7BN8", "space_group": "Cm", "property": "Bader charges", "method": {"name": "r²SCAN, with Bader's analysis of the density", "program": "our DFT code", "known_error": "In our tests on over 100 crystals, our DFT code's and VASP's mean charges of an element differed by 0.01 e in the median, and by about 0.3 e at most, in perchlorates, where our DFT code's match a calculation with all the electrons."}, "notes": ["Sites are numbered by element in the order of the structure's list, and are given only where an element's atoms differ by 0.05 e or more.", "A Bader charge is not an oxidation state: in a salt it's usually smaller, and in an alloy it also counts how the atoms share the space.", "Our own script averages the atoms' charges, and gives any maximum of the density on a bond between two like atoms of a non-metal or metalloid to those atoms.", "The remaining notes are on the crystal's structure and ground state.", "The gap in r²SCAN is typically 20 to 30% too narrow, by our tests."], "structure": {"cell": {"a": 9.765, "b": 6.091, "c": 7.182, "beta": 132.7}, "sites": [["Al", "2a", 0, 0, 0], ["Al", "2a", 0.0951, 0, 0.6771], ["Al", "2a", 0.5158, 0, 0.004], ["Al", "4b", 0.2637, 0.2519, 0.5113], ["Al", "4b", 0.3422, 0.2446, 0.1726], ["B", "2a", 0.5887, 0, 0.6741], ["N", "2a", 0.3235, 0, 0.0039], ["N", "2a", 0.4203, 0, 0.6709], ["N", "2a", 0.7938, 0, 0.9766], ["N", "2a", 0.9055, 0, 0.6749], ["N", "4b", 0.0727, 0.2707, 0.5221], ["N", "4b", 0.1504, 0.2458, 0.1743]], "relaxed_in": "r²SCAN", "starting_structure": "an ordered model of a disordered alloy, made by putting other elements into a structure from the Materials Project or the Crystallography Open Database and relaxing it with the learned potential PET-OMat"}, "values": {"mean_charges_e": {"Al": 2.49, "B": 2.16, "N": -2.44}, "charges_of_unlike_sites_e": {"N1": -2.49, "N2": -2.42, "N3": -2.4, "N4": -2.49, "N5": -2.38, "N6": -2.49}, "mean_basin_volumes_Å3": {"Al": 3.7, "B": 2.2, "N": 16.1}}, "ground_state": {"method": "r²SCAN", "program": "our DFT code", "energy_above_hull_meV_per_atom": 136, "magnetic_order": "none"}, "run_times": {"this_property": ["Our DFT code, r²SCAN single point with Bader charges (16 atoms, 240 k-points): 8 s on 16 vCPUs (AMD EPYC)."]}}